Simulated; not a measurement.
{"formula": "MnCuP", "space_group": "Pnma", "property": "Bader charges", "method": {"name": "r²SCAN, with Bader's analysis of the density", "program": "our DFT code", "known_error": "In our tests on over 100 crystals, our DFT code's and VASP's mean charges of an element differed by 0.01 e in the median, and by about 0.3 e at most, in perchlorates, where our DFT code's match a calculation with all the electrons."}, "notes": ["A Bader charge is not an oxidation state: in a salt it's usually smaller, and in an alloy it also counts how the atoms share the space.", "Our own script averages the atoms' charges, and gives any maximum of the density on a bond between two like atoms of a non-metal or metalloid to those atoms.", "Electrons between the atoms, as in an electride, count as an atom's unless the density has a maximum there.", "The remaining notes are on the crystal's structure and ground state.", "r²SCAN can give a metal moments that are too large, or that the real one lacks, and can choose the wrong order.", "r²SCAN's large moments on Mn made several metals' volumes over 5% too large in our tests."], "caution": "The crystal's structure or ground state is in some doubt; see the notes after the results.", "structure": {"cell": {"a": 6.244, "b": 3.691, "c": 7.007}, "sites": [["Mn", "4c", 0.0376, 0.25, 0.1705], ["Cu", "4c", 0.1268, 0.25, 0.5608], ["P", "4c", 0.246, 0.25, 0.8754]], "relaxed_in": "r²SCAN", "starting_structure": "a calculated one from the Materials Project"}, "values": {"mean_charges_e": {"Mn": 0.97, "Cu": 0.17, "P": -1.14}, "mean_basin_volumes_Å3": {"Mn": 11.1, "Cu": 11.4, "P": 17.9}}, "ground_state": {"method": "r²SCAN", "program": "our DFT code", "energy_above_hull_meV_per_atom": 7, "magnetic_order": "antiferromagnetic"}, "notes_on_the_results": {"notes": ["The remaining notes are on the crystal's structure and ground state.", "The ground state's bands, in r²SCAN, touch or overlap only slightly, and that functional can close a real gap."]}, "run_times": {"this_property": ["Our DFT code, r²SCAN single point with Bader charges (12 atoms, 540 k-points, spin-polarised): 63 s on 16 vCPUs (AMD EPYC)."]}}